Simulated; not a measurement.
{"formula": "K2PdBr2Cl4", "space_group": "I4/mmm", "property": "spin–orbit splittings at the band edges", "method": {"name": "r²SCAN with spin–orbit coupling", "program": "dft", "known_error": "In our tests on 11 semiconductors with no atom heavier than tellurium, r²SCAN's split-off energies were typically 5% under the measured ones (in Carrier and Wei, arXiv:cond-mat/0403409), while its gaps are usually too narrow, and its spin splittings have had only one test against measurement (Sakano et al., arXiv:1205.3005)."}, "notes": ["The bands, and so the gap, were made self-consistent with spin–orbit coupling, with no atom moved.", "The crystal has an inversion, which with time reversal keeps every level twofold, so no band's spins are split.", "Coordinates of k are in the reciprocal axes of the conventional cell."], "caution": "The crystal's structure or ground state is in some doubt; see the notes after the results.", "structure": {"cell": {"a": 6.951, "c": 9.818}, "sites": [["K", "4d", 0, 0.5, 0.25], ["Pd", "2a", 0, 0, 0], ["Br", "4e", 0, 0, 0.2516], ["Cl", "8h", 0.2366, 0.2366, 0]], "relaxed_in": "r²SCAN+rVV10", "starting_structure": "a calculated one from the Alexandria database"}, "values": {"r²SCAN_gap_without_the_coupling_eV": 0.8, "r²SCAN_gap_with_the_coupling_eV": 0.71, "valence_top_at": "Γ", "conduction_bottom_at": "zone-boundary point k = (0, 0, 1)", "valence_spin_splitting_meV": 0, "valence_spin_splitting_coefficient_α_eV_Å": 0, "conduction_spin_splitting_meV": 0, "conduction_spin_splitting_coefficient_α_eV_Å": 0}, "ground_state": {"method": "r²SCAN+rVV10", "program": "dft", "energy_above_hull_meV_per_atom": 6, "magnetic_order": "none"}, "notes_on_the_results": {"notes": ["Without the coupling, neither edge is a threefold level that lies clear of the other bands, so no split-off energy is given.", "The remaining notes are on the crystal's structure and ground state.", "In our tests on compounds of Rh, Ir, Pd, Pt or Au with oxygen or a halogen, so narrow a gap in r²SCAN+rVV10 was typically 45 to 65% narrower than HSE06's, which may itself be too wide."]}, "run_times": {"this_property": ["r²SCAN single point, 2 runs (9 atoms): 6 s (75 k-points) and 7 s (192 k-points) on 4 vCPUs (Intel Xeon).", "r²SCAN single point with band energies, 2 runs (9 atoms, 5×5×5 k-mesh): 9 s (bands at 10 k-points) and 12 s (bands at 59 k-points) on 4 vCPUs (Intel Xeon).", "r²SCAN+SOC single point with band energies (9 atoms, 75 k-points, with a search for the band edges over many further k-points): 12 s on 16 vCPUs (Intel Xeon).", "Together these used 5.5 vCPU-minutes."]}}